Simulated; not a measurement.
{"formula": "BaRuO3", "space_group": "P6_3/mmc", "property": "vacancy", "of": {"defect": "O vacancy", "site": ["O", "6h", 0.821, 0.642, 0.25], "charge": 0}, "method": {"name": "r²SCAN supercell, relaxed in a fixed cell", "program": "dft", "known_error": "In 25 pure metals the vacancy's energy was 0.3 eV from the measured one on average and up to 1.1 eV off, and O's in twelve oxides 0.8 eV and up to 1.9; no alloy or metallic compound was checked, and of magnetic compounds only two oxides, whose O vacancies were 0.3 and 0.9 eV too high."}, "notes": ["It is in an antiferromagnetic supercell of 60 atoms that repeats every 9.5 Å.", "In the compound the chemical potential of O is at most its element's, and wherever it is lower, the vacancy costs less by as much.", "An element's sites are numbered in the order in which the structure lists them.", "The remaining notes are on the crystal's structure and ground state.", "Without a U, r²SCAN can turn an insulating oxide or halide with moments into a metal.", "r²SCAN can give a metal moments that are too large, or that the real one lacks, and can choose the wrong order."], "caution": "The crystal's structure or ground state is in some doubt; see the notes after the results.", "values": {"formation_energy_with_its_atom_put_in_its_element_eV": 3.29, "the_same_with_no_atom_moved_eV": 3.62, "element_as": "O₂ molecules", "change_of_net_moment_muB": 0.0}, "structure": {"cell": {"a": 5.748, "c": 9.54}, "sites": [["Ba", "2a", 0, 0, 0], ["Ba", "2c", "1/3", "2/3", 0.25], ["Ru", "4f", "1/3", "2/3", 0.6152], ["O", "6g", 0.5, 0, 0], ["O", "6h", 0.821, 0.642, 0.25]], "relaxed_in": "r²SCAN", "starting_structure": "a calculated one from the Materials Project"}, "ground_state": {"method": "r²SCAN", "program": "dft", "energy_above_hull_meV_per_atom": 0, "magnetic_order": "antiferromagnetic"}, "notes_on_the_results": {"notes": ["Of the sites that DFT relaxed, the cheapest is O2.", "Relaxing moves the nearest atoms: 2 Ru by 0.07 Å inwards on average.", "A learned potential (PET-OMat) gave DFT its first guesses, and found no other low minimum by pushing the atoms around this vacancy. Also relaxed: O1, 1.04 eV higher (its largest move is Ru's 0.14 Å).", "The remaining notes are on the crystal's structure and ground state.", "The Ru ions lie on a symmetry axis and, by a rough count from the net moment, may have their d level partly filled, and no run started from a Jahn–Teller distortion that alternates from ion to ion. So r²SCAN could have missed a gap that needs such a distortion, or an order of the orbitals or charges.", "The ground state leaves out spin–orbit coupling, which is strong on Ru, and can change or remove the moments, and with them the order and any gap."]}, "run_times": {"this_property": ["The learned potential PET-OMat, relaxations of a supercell with a vacancy (59 atoms, 2 defect positions): 44 s on 16 vCPUs (AMD EPYC).", "r²SCAN relaxation in a fixed cell, 3 runs (3×3×3 k-mesh, spin-polarised): from 8.5 min to 12 min (both of those: 59 atoms, 6 steps) on 16 vCPUs (AMD EPYC), summing to 31 min.", "r²SCAN single point, 4 runs (spin-polarised): from 72 s (20 atoms, 648 k-points) to 34 min (59 atoms, 6×6×6 k-mesh) on 16 vCPUs, summing to 38 min.", "r²SCAN single point (20 atoms, 81 k-points, spin-polarised): 48 s on 4 vCPUs (AMD EPYC).", "Together these used 19 vCPU-hours.", "Its runs, timed or not, include those on the perfect crystal, but not any shared ones behind its element's energy."]}}